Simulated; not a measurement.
{"formula": "BaHf4S8", "space_group": "R-3m", "property": "optical response and colour of a metal", "method": {"name": "r²SCAN+rVV10", "program": "dft", "known_error": "In our tests on 21 metals, its reflectance near 633 nm missed the measured one by 4 percentage points in the median, but by 19 to 28 in copper, TiN and AuAl₂, and in an earlier test by 38 in VN."}, "notes": ["The spectrum is that of independent particles, without local fields or spin–orbit coupling. The free electrons' damping isn't calculated, but taken as 0.1 eV. The transitions between bands are smeared by 0.1 eV, and their lifetimes, which would smooth peaks and dips, are left out.", "A reflectance is a flat surface's at normal incidence, and the colour is that of its mirror reflection in daylight. They and ε are means over polarisations. The film is free-standing and has that mean ε, and the sunlight is AM1.5G. The sphere is far smaller than the wavelength, and a value for a range is a mean over photon energy.", "The lowest plasmon is taken as the first energy at which ε₁ rises through zero with an ε₂ under 2, or under 5 if that zero is sharp. The strongest peak of energy loss can lie far higher."], "values": {"unscreened_plasma_energy_of_free_electrons_eV": 2.91, "least_unscreened_plasma_energy_over_polarisations_eV": 0.74, "polarisation_of_plasmon_and_onset": "across c", "lowest_plasmon_eV": 1.49, "interband_onset_eV": null, "width_of_clear_window_above_plasmon_eV": 1.12, "reflectance_percent": {"450 nm": 31, "550 nm": 18, "633 nm": 13, "650 nm": 12}, "permittivity_at_633_nm": {"ε1": 4.6, "ε2": 0.17}, "interband_ε2": {"0.5 eV": 4.5, "0.75 eV": 0.91, "1 eV": 0.29, "1.25 eV": 0.08, "1.5 eV": 0.03, "2 eV": 0.06, "3 eV": 9.3, "5 eV": 2.9}, "colour_CIELAB": {"L*": 49, "a*": 2, "b*": -21, "C*": 21}, "sunlight_absorbed_by_an_opaque_piece_percent": 66, "daylight_through_a_10_nm_film_percent": 90, "width_of_hyperbolic_range_eV": 1.07, "absorption_of_a_small_sphere_in_water_um2_per_um3": {"400 to 700 nm": 3.5, "700 to 1350 nm": 17}, "mean_interband_ε2_from_800_to_2500_nm": 0.74}, "structure": {"cell": {"a": 7.202, "c": 22.577}, "sites": [["Ba", "3a", 0, 0, 0], ["Hf", "3b", 0, 0, 0.5], ["Hf", "9d", 0.5, 0, 0.5], ["S", "6c", 0, 0, 0.2316], ["S", "18h", 0.1649, 0.8351, 0.566]], "relaxed_in": "r²SCAN+rVV10", "starting_structure": "a calculated one from the Alexandria database"}, "ground_state": {"method": "r²SCAN+rVV10", "program": "dft", "energy_above_hull_meV_per_atom": 12, "magnetic_order": "none"}, "notes_on_the_results": {"notes": ["The free electrons' plasma energy is 2.91 eV (3.5 across c and 0.7 along c). The plasmon is given for light polarised across c, where the crystal conducts best. With the transitions between bands, the lowest plasmon lies at 1.49 eV, where that polarisation's ε₁ rises through zero and ε₂, with the free electrons' part, is 0.40. By axis, the lowest plasmons are: 1.49 eV across c and none under 8 eV (a zero at 0.30 eV is too damped) along c.", "Up to 8 eV, the mean ε₂ of the transitions between bands has local peaks of 9.3 at 3.0 eV and 8.3 at 6.6 eV. For light polarised across c, the ε₂ of the transitions between bands is already over 1 at 0.3 eV, the lowest energy that is looked at, so no onset is given. But it falls under 1 higher up. Counting only energies below 5 eV, it stays there longest from 0.80 eV, and that stretch ends at 2.61 eV. It stays under 1 from the plasmon up to 2.61 eV, which is a clear window of 1.12 eV.", "At 633 nm, depending on the polarisation, it reflects 10% across c and 19% along c, a contrast of 9 points.", "Between 0.5 and 5 eV, a small sphere of it in water absorbs with its most prominent peak at 1.23 eV, where its cross-section for each volume is 113 μm² per μm³ and ε is −3.5 + 0.78i for the polarisation that absorbs most. The sphere's plasmon needs ε₁ near −3.5 and a small ε₂.", "From 0.38 eV to 1.45 eV the crystal is hyperbolic: ε₁ is negative for one polarisation and positive for another, and in both larger in size than ε₂. The loss matters least at 0.96 eV, where ε is −10 + 1.9i across c and 5.2 + 0.17i along c. Its lower end is set by the positive ε₁, and just beyond it ε is 1.7 + 1.9i along c. Its upper end is set by the negative ε₁, and just beyond it ε is −0.32 + 0.42i across c."]}, "run_times": {"this_property": ["r²SCAN+rVV10 single point with independent-particle optics (13 atoms, 200 k-points, 201 bands, k·p interpolation between the k-points): 46 s on 16 vCPUs (AMD EPYC)."]}}